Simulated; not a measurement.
{"formula": "LiCoO2", "space_group": "R-3m", "property": "effective masses", "method": {"name": "r²SCAN+U without spin–orbit coupling or phonons, as the bare bands' conductivity masses, averaged over each edge's carriers at 300 K", "program": "The DFT code and BoltzTraP2 26.3.1"}, "notes": ["A carrier's mass is the harmonic mean over directions.", "The distance to the next band is the least at one k-point, among the states within 0.1 eV of the edge.", "Coordinates of k are in the reciprocal axes of the conventional cell.", "The remaining notes are on the crystal's structure and ground state.", "In a compound of low-spin Fe, Co or Ni without moments, the gap in r²SCAN+U can be too wide as well as too narrow."], "caution": "Some of these results are doubtful; see the notes after them.", "values": {"electron_mass_mₑ": 1.8, "electron_masses_by_direction_mₑ": {"in the ab plane": 1.6, "along c": 2.7}, "electron_density_of_states_mass_mₑ": 6.2, "effective_density_of_conduction_states_at_300_K_per_cm3": 3.9e+20, "conduction_bottom_at": "near k = (0.27, 0, 1.14)", "distance_to_the_next_conduction_band_eV": 0.5, "hole_mass_mₑ": 3.5, "hole_masses_by_direction_mₑ": {"in the ab plane": 3.3, "along c": 3.9}, "hole_density_of_states_mass_mₑ": 12, "effective_density_of_valence_states_at_300_K_per_cm3": 1.1e+21, "valence_top_at": "near k = (0.16, 0.01, 1.37)", "distance_to_the_next_valence_band_eV": 0.43}, "structure": {"cell": {"a": 2.807, "c": 14.002}, "sites": [["Li", "3a", 0, 0, 0], ["Co", "3b", 0, 0, 0.5], ["O", "6c", 0, 0, 0.2398]], "relaxed_in": "r²SCAN+U (U = 2.3 eV on Co)", "starting_structure": "a measured one from the Crystallography Open Database"}, "ground_state": {"method": "r²SCAN+U", "program": "dft", "energy_above_hull_meV_per_atom": 0, "magnetic_order": "none"}, "notes_on_the_results": {"on_the_method": {"known_error": "We have no test on bands as narrow as its holes', whose masses depend strongly on the functional and the U, and whose real carriers often hop as small polarons."}}, "run_times": {"this_property": ["r²SCAN+U single point with band energies, 6 runs (4 atoms, 1,323 k-points): from 6 s (bands at 169 k-points) to 9 s (bands at 269 k-points) on 4 vCPUs (AMD EPYC), summing to 45 s.", "BoltzTraP2, band interpolation and Boltzmann transport (4 atoms, 4 bands, 644 irreducible k-points): 24 s on 4 vCPUs (AMD EPYC).", "Together these used 4.6 vCPU-minutes."]}}